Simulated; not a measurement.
{"formula": "Ba3GaO5", "space_group": "I4/mcm", "property": "surface energy and work function", "of": {"face": "(1 1 0)", "terminations": ["half a plane of O, with Ba at 0.35 Å beneath it as cut", "half a plane of O, with Ba2Ga2O4 at 1.43 Å beneath it as cut"]}, "method": {"name": "r²SCAN on a slab", "program": "dft", "known_error": "In our r²SCAN tests on four faces of Fe and Ni, work functions were 0.25 to 1.0 eV too low, and Fe's mean surface energy matched measurement; other magnets' are untested."}, "notes": ["The slab was started in the crystal's magnetic order, and no other was tried at the face.", "The surface stress is rough: in our test on one face of a metal, it went from 0.8 to 1.9 N/m with the mesh and the thickness.", "The moments are sizes, for each element's outermost atoms, however deep those lie. Each is within a sphere whose radius is about 0.4 of its atom's shortest bond, so a change in that bond at the face changes the value by that alone.", "The cut leaves half of one plane on each side, and a face that ends in a whole plane can have very different values.", "The cut breaks 24.8 Ba–O (2.61 to 3.03 Å) and 1.7 Ga–O (1.85 Å) bonds per nm², for the two new faces together.", "The slab's two sides differ, so its energy and stress are their means, and any pair of numbers is in the order of the terminations.", "The slab is bare and stoichiometric. A learned potential (PET-OMat) chose its cut and starting positions, from which r²SCAN relaxed it, with its middle held. A reconstruction may have been missed, and no other thickness was tried.", "The remaining notes are on the crystal's structure and ground state.", "Without a U, r²SCAN can turn an insulating oxide or halide with moments into a metal.", "r²SCAN can give a metal moments that are too large, or that the real one lacks, and can choose the wrong order."], "structure": {"cell": {"a": 7.233, "c": 11.838}, "sites": [["Ba", "4a", 0, 0, 0.25], ["Ba", "8h", 0.1745, 0.6745, 0], ["Ga", "4b", 0, 0.5, 0.25], ["O", "4c", 0, 0, 0], ["O", "16l", 0.1401, 0.6401, 0.3489]], "relaxed_in": "r²SCAN", "starting_structure": "a calculated one from the Alexandria database", "slab": {"atoms": 36, "thickness_A": 10.2, "surface_cell": {"a": 7.82, "b": 7.82, "gamma": 98.3}}}, "values": {"mean_surface_energy_J_per_m2": 0.68, "work_function_eV": [3.42, 4.71], "mean_tensile_surface_stress_averaged_over_directions_N_per_m": -0.1, "outer_atoms_move_out_from_slab_middle_A": [{"O": -0.48}, {"O": -0.27}], "moment_within_spheres_of_topmost_atoms_μB": [{"O": 0.76}, {"O": 0.55}], "their_moment_within_spheres_in_the_crystal_μB": [{"O": 0.11}, {"O": 0.11}]}, "ground_state": {"method": "r²SCAN", "program": "dft", "energy_above_hull_meV_per_atom": 57, "magnetic_order": "ferromagnetic"}, "notes_on_the_results": {"notes": ["Another cut of this face gives 0.76 J/m², as the mean of its two sides."]}, "run_times": {"this_property": ["The learned potential PET-OMat, first guess at the structure, which DFT may not use (18 atoms): 8 s on 4 vCPUs (Intel Xeon).", "The learned potential PET-OMat, screening and relaxations of candidate slabs, 3 runs (at most 96 atoms): from 99 s (1 face) to 6.8 min (12 faces) on 16 vCPUs (Intel Xeon), summing to 11 min.", "r²SCAN relaxation in a fixed cell, 4 runs (spin-polarised, cell with vacuum): from 79 s (36 atoms, 25 k-points, 6 steps) to 6.7 min (90 atoms, 12 k-points, 8 steps) on 16 vCPUs (AMD EPYC), summing to 18 min.", "r²SCAN relaxation in a fixed cell (72 atoms, 15 k-points, spin-polarised, cell with vacuum, 16 steps): 22 s on one H100 GPU.", "r²SCAN single point, 9 runs (spin-polarised): from 88 s (36 atoms, 49 k-points, cell with vacuum) to 10 min (72 atoms, 32 k-points, cell with vacuum) on 16 vCPUs (AMD EPYC), summing to 53 min.", "r²SCAN single point with band energies, 2 runs (72 atoms, bands at 17 k-points, spin-polarised, cell with vacuum): 10 min (35 k-points) and 11 min (32 k-points) on 16 vCPUs (AMD EPYC).", "Together these used 27 vCPU-hours and 22 s of an H100.", "These runs were for 5 cuts of its faces together."]}}